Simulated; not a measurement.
{"film": "hydrogenated amorphous silicon carbide (SiC:H) with 42% H", "guest": "Mn", "method": "Plane-wave PAW DFT in our DFT code, at Γ, in fixed periodic cells with one added atom of the guest. Many starts were proposed by a learned potential, and r²SCAN found every structure here, with a cutoff of 330 eV, coarse grids and a held total spin. Energies are single points at those structures, with a free spin and the program's search for lower electronic states, in r²SCAN, r²SCAN+rVV10 and PBEsol at 570 eV, and in HSE06 and DD-PBE0 at 510 eV. (The cutoffs are smooth, and the program's warnings quote their upper ends, 10% higher.) Another method may prefer another site, spin or path than r²SCAN's. DD-PBE0 is PBE0 with 1/ε∞ of exact exchange, here 0.24. A full shell with a wide gap was tested for a magnetic state only in r²SCAN. There is no spin–orbit coupling, and no thermal or zero-point term. A cell's highest filled and lowest empty Kohn–Sham levels are given where they lie at the guest, shifted for its images, which can put them outside the gap.", "cells": "The film is modelled by 5 periodic cells, with no surface, which were chosen from 12 for a low energy and a wide gap. Each was built from chosen groups, with no dangling bond, by Wooten, Winer and Weaire's bond switching on our own rough springs, at a chosen 1.95 g/cm³, so its chemistry is assumed, and a deposited film has more defects. The learned potential PET-MAD-S 1.6 then relaxed each, with or without a brief anneal, and kept whichever of 70 or more local disturbances lowered it, and r²SCAN+rVV10 relaxed it to zero stress. This record uses 3 of them.", "check_against_measurements": "We found no measured energy of solution or charge level to check these against. Ten ions' bonds in silica, two silicate glasses and As₂Se₃ were a mean of 3.7% from those in X-ray absorption, and mostly too long, which missed our mark of 3%. The measured ions have compensating charges nearby, which these lack, and six are in a glass of another composition.", "known_errors": "Cells scatter by a median 0.14 eV, and in 10 trials another seed's first search moved the stablest energy by a mean of 0.15 eV (each about 6% of a typical one), and at worst by 0.65 eV. In cells four times as large, 9 energies at charge +1 moved by a mean of 0.02 eV (about 1%), 16 at +2 by 0.10 eV (2%), and 10 at higher charges by 0.25 eV (5%), and at worst by 0.53 eV. About a tenth of charged sites have a potential that is centred away from the guest, and can be further off. VASP's r²SCAN, at the same structures, differed from 21 energies of solution by a mean of 0.04 eV (1.5%). A search twice as hard found a site over 0.1 eV lower for 16 of 81 charges, and ended that much higher for 3. Real films have rarer and deeper sites, and other defects, than a few small cells do, and their density may differ.", "film_alone": {"atoms_in_a_cell": {"Si": 40, "C": 44, "H": 60}, "density_g_per_cm3": 1.98, "r²SCAN_permittivity_at_Γ_as_a_median_of_three_cells": {"static": 5.76, "optical": 4.25}, "gap_at_Γ_eV": {"r²SCAN": 3.09, "r²SCAN+rVV10": 3.06, "PBEsol": 2.67, "HSE06": 3.7, "DD-PBE0": 4.37}}, "definitions": "An energy of solution is that of moving one atom from its own crystal (Mn started in its antiferromagnetic tetragonal (γ) form, which in r²SCAN and r²SCAN+rVV10 slides to bcc, relaxed in each semilocal method on a dense mesh), or from the vacuum, to the lowest site found in a cell. Any electrons go to or from the middle of that method's gap. A real contact sets another Fermi level, and each eV higher adds the charge × 1 eV, so a negative energy needn't mean that the metal dissolves. A charge is the whole cell's, and needn't be the guest's oxidation state. Its images are corrected by Kumagai and Oba's scheme. Charges from 0 to +3 were tried. A learned potential relaxed over 100 starts in a cell, in its voids and its bonds, and at each charge r²SCAN relaxed the lowest few and some others. The guest replaces no atom, so a slow reaction with the film could end lower. A charge has values only if r²SCAN leaves no loose electron, hole or spin in the film in at least half of the cells, though the film's own bonds may take up or give a pair of electrons. A level under 0 or over the gap lies in a band. Two of the film's atoms count as bonded up to 0.33 Å over their covalent radii's sum, unless both are Si, Ge, B or P and they share two or more N, O or C neighbours. A bond is listed as broken or made only if their distance also changes by over 0.5 Å, and a metal's contacts with metals, Si or Ge aren't listed.", "stablest_charge_at_mid-gap": {"r²SCAN": "0", "r²SCAN+rVV10": "0", "PBEsol": "0", "HSE06": "0", "DD-PBE0": "0"}, "its_mean_energy_of_solution_eV": {"from_its_crystal": {"r²SCAN": 1.63, "r²SCAN+rVV10": 1.56, "PBEsol": 2.37}, "from_the_free_atom": {"r²SCAN": -1.59, "r²SCAN+rVV10": -1.89, "PBEsol": -2.19, "HSE06": -0.85, "DD-PBE0": -0.88}}, "references'_moments_μB": {"the_free_atom": 5.0, "an_atom_of_its_crystal": {"r²SCAN": 3.7, "r²SCAN+rVV10": 3.7, "PBEsol": 0.9}}, "mean_charge_levels_over_the_valence_edge_eV": {"r²SCAN": {"+2/+1": -0.03, "+1/0": 0.85}, "r²SCAN+rVV10": {"+2/+1": -0.02, "+1/0": 0.84}, "PBEsol": {"+2/+1": -0.41, "+1/0": 1.01}, "HSE06": {"+2/+1": 0.7, "+1/0": 1.13}, "DD-PBE0": {"+2/+1": 1.0, "+1/0": 1.47}}, "methods_agree_on": {"the_stablest_charge": true, "the_sign_from_its_crystal": true, "the_sign_from_the_free_atom": true}, "by_charge": {"0": {"mean_from_its_crystal_eV": {"r²SCAN": 1.63, "r²SCAN+rVV10": 1.56, "PBEsol": 2.37}, "mean_from_the_free_atom_eV": {"r²SCAN": -1.59, "r²SCAN+rVV10": -1.89, "PBEsol": -2.19, "HSE06": -0.85, "DD-PBE0": -0.88}, "r²SCAN_lowest_sites": {"cell 1": {"from_its_crystal_eV": 1.88, "film's_bonds_changed": {"broken": {"C–H": 1}}, "neighbours_Å": "H 1.68, H 2.08, C 2.12", "cell's_moment_μB": 5.0, "guest's_Hirshfeld_moment_μB": 4.53, "lowest_empty_level": {"over_the_film's_valence_edge_eV": 2.49, "share_on_the_guest": 0.63}, "atoms_within_3.6_Å_of_the_guest_xyz": "H 1.26 -0.39 1.04; H 1.67 0.65 -1.05; C -1.01 0.40 -1.82; H -0.22 2.34 0.28; H 0.91 -2.38 -1.04; C -1.76 -2.17 0.03; Si -1.85 -1.25 -1.75; C 0.79 2.78 0.25; H 1.32 2.35 1.11; Si 1.64 2.12 -1.39; C -1.28 -0.58 2.77; Si -2.43 -1.27 1.52; Si 0.21 0.75 -3.16; H -1.50 2.06 2.16; H 2.34 -1.49 -1.97; H 1.38 -2.61 1.88; Si -0.44 -3.51 0.60; C 0.61 -3.43 -0.92"}, "cell 2": {"from_its_crystal_eV": 1.23, "film's_bonds_changed": {"broken": {"Si–H": 1, "Si–C": 2}, "made": {"Si–Si": 1, "Si–H": 1}}, "neighbours_Å": "H 1.86, C 2.07, C 2.10", "cell's_moment_μB": 5.0, "guest's_Hirshfeld_moment_μB": 4.41, "lowest_empty_level": {"over_the_film's_valence_edge_eV": 2.04, "share_on_the_guest": 0.62}, "atoms_within_3.6_Å_of_the_guest_xyz": "H -1.77 0.57 0.06; C 0.82 -0.34 -1.87; C 0.56 1.10 1.70; H 0.42 -2.23 1.03; H 2.59 -0.41 0.92; H -1.51 1.11 -2.08; Si 2.34 1.02 1.26; Si -2.83 -0.42 -0.37; Si 0.28 -0.34 2.88; Si -0.26 0.81 -2.84; C 0.59 -2.06 2.11; Si 2.57 0.34 -1.67; C 2.71 1.79 -0.45; H -0.75 3.24 -0.34; Si 0.70 -2.00 -2.64; Si 0.26 2.97 1.91; C 0.19 3.59 0.10"}, "cell 3": {"from_its_crystal_eV": 1.8, "film's_bonds_changed": {"broken": {"Si–C": 2}}, "cell's_moment_μB": 3.0, "guest's_Hirshfeld_moment_μB": 2.72, "highest_filled_level": {"over_the_film's_valence_edge_eV": 1.28, "share_on_the_guest": 0.67}, "lowest_empty_level": {"over_the_film's_valence_edge_eV": 2.24, "share_on_the_guest": 0.25}, "atoms_within_3.6_Å_of_the_guest_xyz": "C -0.63 -1.85 -0.35; C 1.20 1.29 1.01; Si 1.87 0.16 -1.13; C -1.80 0.27 1.38; Si -0.32 1.21 2.15; C -1.93 0.35 -1.75; Si -1.75 -1.66 1.07; H -1.15 1.00 -2.17; Si -2.45 1.24 -0.14; Si -1.25 -1.41 -2.01; Si 1.94 -0.15 2.08; Si 0.84 -2.79 0.05; C 1.97 -1.99 1.41; H 0.34 2.73 -1.62; H -0.96 3.28 -0.39; C 0.60 0.07 3.40; C 0.12 -1.36 -3.28; C 3.56 -0.13 -0.48; H 1.72 -2.94 -1.15"}}}, "+1": {"mean_from_its_crystal_eV": {"r²SCAN": 2.33, "r²SCAN+rVV10": 2.25, "PBEsol": 2.69}, "mean_from_the_free_atom_eV": {"r²SCAN": -0.9, "r²SCAN+rVV10": -1.2, "PBEsol": -1.86, "HSE06": -0.12, "DD-PBE0": -0.16}, "r²SCAN_lowest_sites": {"cell 1": {"from_its_crystal_eV": 2.56, "charge_correction_in_that_eV": 0.29, "film's_bonds_changed": "none", "neighbours_Å": "H 1.62, H 1.89, H 2.06, C 2.27, Si 2.47", "cell's_moment_μB": 4.0, "guest's_Hirshfeld_moment_μB": 3.65, "lowest_empty_level": {"over_the_film's_valence_edge_eV": 1.28, "share_on_the_guest": 0.57}}, "cell 2": {"charge_correction_in_that_eV": 0.29, "film's_bonds_changed": {"broken": {"Si–C": 1}, "made": {"Si–H": 1}}, "neighbours_Å": "H 1.64, H 1.92, C 2.06, H 2.10, H 2.24, Si 2.30", "cell's_moment_μB": 4.0, "guest's_Hirshfeld_moment_μB": 3.64, "highest_filled_level": {"over_the_film's_valence_edge_eV": -0.31, "share_on_the_guest": 0.23}, "lowest_empty_level": {"over_the_film's_valence_edge_eV": 1.31, "share_on_the_guest": 0.58}, "atoms_within_3.6_Å_of_the_guest_xyz": "H -0.06 1.04 1.27; H -1.27 1.22 -0.76; C 0.85 0.15 -1.87; H -1.01 -1.05 1.51; H 0.57 -2.06 -0.68; Si 1.87 0.94 0.95; Si -0.35 1.61 -1.97; C 0.79 -2.59 0.27; Si -0.76 -2.55 1.39; H -0.29 -0.17 3.00; H -1.39 -2.31 -1.72; H 1.50 1.43 2.54; Si 0.29 -1.12 -3.10; H -3.07 1.07 0.94; C 2.94 -0.43 1.67; Si 2.68 -2.04 0.60; H 0.58 -1.69 3.06; Si 2.58 0.58 -2.43; H -0.38 3.29 1.41"}, "cell 3": {"from_its_crystal_eV": 2.12, "charge_correction_in_that_eV": 0.26, "film's_bonds_changed": {"broken": {"Si–C": 2}}, "neighbours_Å": "C 1.98, C 2.07, C 2.24, Si 2.27, C 2.38, Si 2.55, Si 2.63", "cell's_moment_μB": 4.0, "guest's_Hirshfeld_moment_μB": 3.52, "lowest_empty_level": {"over_the_film's_valence_edge_eV": 1.06, "share_on_the_guest": 0.63}}}}, "+2": {"mean_from_its_crystal_eV": {"r²SCAN": 3.9, "r²SCAN+rVV10": 3.8, "PBEsol": 4.44}, "mean_from_the_free_atom_eV": {"r²SCAN+rVV10": 0.34, "PBEsol": -0.11, "HSE06": 1.03, "DD-PBE0": 1.02}, "r²SCAN_lowest_sites": {"cell 1": {"from_its_crystal_eV": 3.82, "charge_correction_in_that_eV": 1.15, "film's_bonds_changed": "none", "neighbours_Å": "H 1.85, H 1.93, H 2.10, H 2.17, H 2.24, C 2.28", "cell's_moment_μB": 5.0, "guest's_Hirshfeld_moment_μB": 4.49, "lowest_empty_level": {"over_the_film's_valence_edge_eV": 0.34, "share_on_the_guest": 0.77}, "atoms_within_3.6_Å_of_the_guest_xyz": "H -0.64 -1.73 0.01; H 0.99 1.00 1.32; H -1.87 0.96 -0.09; H 1.30 -1.64 0.56; H -0.58 0.55 -2.10; C 0.41 1.00 -2.01; H 0.31 1.96 -1.48; H -1.18 -0.94 -2.19; H -1.38 0.01 2.36; Si 2.07 0.00 -1.85; Si 2.38 1.59 0.78; C 3.03 0.19 -0.20; Si -3.07 0.16 0.50; H 3.05 -0.70 0.43; C 1.47 -1.82 -2.18; Si 1.73 -2.66 -0.50; Si -1.86 -2.63 -0.36; C -2.47 0.03 2.28; Si -0.38 -2.05 -2.76; C -3.19 -1.38 -0.52"}, "cell 2": {"charge_correction_in_that_eV": 1.16, "film's_bonds_changed": "none", "neighbours_Å": "H 1.87, H 1.89, H 1.92, C 2.18, H 2.25", "cell's_moment_μB": 5.0, "guest's_Hirshfeld_moment_μB": 4.38, "lowest_empty_level": {"over_the_film's_valence_edge_eV": 0.09, "share_on_the_guest": 0.66}}, "cell 3": {"from_its_crystal_eV": 3.89, "charge_correction_in_that_eV": 1.11, "film's_bonds_changed": {"broken": {"Si–C": 2}, "made": {"Si–H": 1, "Si–C": 1}}, "neighbours_Å": "H 2.02, C 2.06, C 2.41, C 2.52, C 2.62, Si 2.67, Si 2.74", "cell's_moment_μB": 5.0, "guest's_Hirshfeld_moment_μB": 4.3, "lowest_empty_level": {"over_the_film's_valence_edge_eV": 0.41, "share_on_the_guest": 0.33}, "atoms_within_3.6_Å_of_the_guest_xyz": "H -1.66 -1.15 0.06; C 1.91 -0.55 0.53; C -1.26 -1.62 0.98; C -0.47 2.20 -0.88; C 0.75 -0.63 -2.33; C -0.92 1.23 2.12; H 0.15 1.43 2.20; Si -1.70 1.98 0.57; Si 1.92 -1.56 -1.12; Si 0.10 1.22 -2.46; H -1.81 -1.56 -1.67; Si -1.50 -0.51 2.57; Si 2.86 0.98 0.58; Si -0.10 -3.14 0.73; H -2.98 0.66 -1.06; H 1.88 2.63 0.14; C -3.10 0.94 -0.01; Si -1.05 -1.11 -2.87; H -2.14 -2.25 1.15; H -1.24 2.70 -1.49; Si 2.16 -1.48 2.14; C 1.09 -3.14 -0.68"}}}}, "charges_with_no_value": {"+3": "In r²SCAN a hole lies in the film, or in a new bond between its anions, in most or all of the cells."}, "doubts": ["Some of these results are doubtful; see the notes after them."], "notes_on_the_results": {"doubts": ["No lower charge than the stablest was tried.", "At charge 0, the cells' sites rank quite differently in PBEsol than in r²SCAN, so the mean there is probably too high, and its levels unsure."]}, "run_times": ["the guest's starting places, by geometry alone, 3 runs: 14 to 17 s each on 4 vCPUs (AMD EPYC).", "relaxations with a learned potential, and not DFT, 24 runs (145 atoms): 3 to 21 s each on one shared H100.", "relaxations at each charge, in r²SCAN at the searches' cutoff, in our DFT code, 3 runs (145 atoms): 236 to 248 s each on one H100.", "single points in r²SCAN, then r²SCAN+rVV10, then PBEsol, with the search for lower states, in our DFT code, 12 runs (144 to 145 atoms): 31 to 295 s each on 8 vCPUs (AMD EPYC, AMD EPYC 9755).", "single points in HSE06, then DD-PBE0, with the search for lower states, in our DFT code, 3 runs (144 atoms): 13 to 19 s each on one H200.", "single points in HSE06, then DD-PBE0, with the search for lower states, in our DFT code, 9 runs (145 atoms): 25 to 43 s each on one H100.", "relaxations of the film with the guest taken out, in r²SCAN at the searches' cutoff, in our DFT code, 3 runs (144 atoms): 229 to 244 s each on 4 vCPUs (AMD EPYC 9755).", "single points in r²SCAN, with the search for lower states, in our DFT code, 3 runs (144 atoms): 48 to 106 s each on 8 vCPUs (AMD EPYC 9755).", "the free atom in r²SCAN, in our DFT code (1 atoms): 28 s on 8 vCPUs (AMD EPYC).", "the free atom in r²SCAN+rVV10, in our DFT code (1 atoms): 37 s on 8 vCPUs (AMD EPYC).", "the free atom in PBEsol, in our DFT code (1 atoms): 21 s on 8 vCPUs (AMD EPYC).", "the free atom in HSE06, in our DFT code (1 atoms): 31 s on 8 vCPUs (AMD EPYC).", "the free atom in DD-PBE0, in our DFT code (1 atoms): 72 s on 8 vCPUs (Intel Xeon).", "the guest's own crystal, relaxed in r²SCAN, in our DFT code (2 atoms): 22 s on 8 vCPUs (AMD EPYC).", "the guest's own crystal, relaxed in r²SCAN+rVV10, in our DFT code (2 atoms): 30 s on 8 vCPUs (AMD EPYC).", "the guest's own crystal, relaxed in PBEsol, in our DFT code (2 atoms): 14 s on 8 vCPUs (AMD EPYC)."]}